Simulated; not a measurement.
{"formula": "Rb3Ca2HgF9", "space_group": "P-3m1", "property": "refractive index and optical absorption", "method": {"name": "r²SCAN by independent particles, moved to HSE06's gap, without excitons, local fields, phonons or spin–orbit coupling", "program": "dft", "known_error": "In our tests on 54 crystals with direct gaps over 1.2 eV, it missed the refractive index measured below the gap by 3% on average, while Abbe numbers were about a quarter too high, and absorption near the edge was often only half the measured."}, "notes": ["If p, d or f levels of Hg form a band edge, spin–orbit coupling mixes them, which can brighten a weak or forbidden transition, though not one that parity forbids.", "The onsets rest on HSE06's gap, which is too narrow in such halides, and leave out excitons, which lower a real edge and so take back part of that error. In our tests on five, that gap lay from 1.5 eV under the measured edge of absorption to 0.3 above it.", "The remaining notes are on the crystal's structure and ground state.", "The gap of a halide in r²SCAN is typically 25 to 35% too narrow, by our tests.", "With spin–orbit coupling a gap in r²SCAN is usually too narrow, so it needn't be nearer the real one than the gap without."], "caution": "Some of these results are doubtful; see the notes after them.", "structure": {"cell": {"a": 6.332, "c": 7.764}, "sites": [["Rb", "1a", 0, 0, 0], ["Rb", "2d", "1/3", "2/3", 0.3415], ["Ca", "2d", "1/3", "2/3", 0.8389], ["Hg", "1b", 0, 0, 0.5], ["F", "3e", 0.5, 0, 0], ["F", "6i", 0.1698, 0.8302, 0.6701]], "relaxed_in": "r²SCAN", "starting_structure": "a calculated one from the Alexandria database"}, "values": {"refractive_index_at_long_wavelengths": 1.48, "electronic_permittivity": 2.18, "refractive_index_at_589_nm": 1.48, "birefringence_at_long_wavelengths": 0.0, "birefringence_at_589_nm": 0.0, "abbe_number": 76, "onset_of_direct_absorption_at_1_per_μm_eV": 7.01, "onset_above_band_gap_eV": 1.31, "onset_of_direct_absorption_at_10_per_μm_eV": 7.17, "direct_absorption_at_589_nm_per_μm": 0, "efficiency_of_an_ideal_solar_cell_0.5_μm_thick_by_direct_absorption_percent": 0.0}, "ground_state": {"method": "r²SCAN", "program": "dft", "energy_above_hull_meV_per_atom": 6, "magnetic_order": "none"}, "notes_on_the_results": {"notes": ["Every transition is moved up by 1.36 eV, which makes the least direct gap 5.76 eV, as in HSE06. The band gap in HSE06 is 5.70 eV, and without phonons nothing is absorbed between the two.", "The transition across r²SCAN's least direct gap, at Γ, is forbidden or nearly so: its Kane energy 2|p|²/m is under 0.01 eV. The first transition at that point whose mean Kane energy is 1 eV or more lies 1.27 eV higher.", "Direct absorption that is under 1 per μm, but can still matter in a thick piece, begins at the least direct gap of 5.76 eV.", "The polarisations' onsets lie close together: their spread, from where one reaches 1 per μm to where all do, is 0.01 eV.", "Up to 13 eV, the mean ε₂, smoothed by 0.1 eV, has peaks of 1.2 at 7.6 eV, 1.5 at 8.7 eV and 2.9 at 11.9 eV.", "Spin–orbit coupling, which is left out, narrows the least direct gap by 0.12 eV, and may move the onsets by as much."]}, "run_times": {"this_property": ["HSE06 single point with band energies (15 atoms, 18 k-points, bands at 2 k-points): 17 s on 16 vCPUs (Intel Xeon).", "r²SCAN single point with independent-particle optics (15 atoms, 100 k-points, 129 bands, k·p interpolation between the k-points): 65 s on 4 vCPUs (Intel Xeon).", "r²SCAN single point with independent-particle optics (15 atoms, 100 k-points, 1 k-point for the optics, 40 empty bands): 18 s on 4 vCPUs (Intel Xeon).", "Together these used 10 vCPU-minutes."]}}